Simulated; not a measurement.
{"formula": "LuN", "space_group": "Fm-3m", "property": "an insulator's quasiparticle gap, as photoemission measures it", "method": {"name": "G₀W₀, starting from the crystal as relaxed in r²SCAN", "program": "dft", "settings": {"start": "r²SCAN"}, "as_run": ["G₀W₀ from r²SCAN, by the DFT code, on the structure that r²SCAN relaxed in the DFT code, with the screening's full dependence on frequency and without spin–orbit coupling or phonons. G₀W₀'s gap includes the effect of the self-energy's off-diagonal terms."], "by_quantity": ["band gap, least direct gap: G₀W₀ from r²SCAN"], "in_general": "One step of many-body perturbation theory corrects a starting functional's band edges for screened exchange and correlation. Excitons, phonons and spin–orbit coupling, which usually lower absorption edges, are left out. Started from r²SCAN it averaged 0.1 eV above 24 simple solids' measured gaps, and started from HSE06 0.3, scattering by 0.2. Those tests extrapolated the basis, where this calculation takes the DFT code's correction for it, and their errors needn't hold where compact d or f levels form a band edge. None of these tests had the self-energy's off-diagonal terms. The DFT code calculates the quasiparticle levels. Our own scripts extrapolate them in k-points, apply the DFT code's correction for the incomplete basis and the effect of its off-diagonal terms, interpolate the corrections onto the crystal's denser bands, and for heavy atoms may estimate spin–orbit coupling from its effect in r²SCAN."}, "caution": "Some of these results are doubtful; see the notes after them.", "structure": {"cell": {"a": 4.737}, "sites": [["Lu", "4a", 0, 0, 0], ["N", "4b", 0.5, 0.5, 0.5]], "relaxed_in": "r²SCAN", "starting_structure": "a measured one from the Crystallography Open Database"}, "values": {"band_gap_by_G₀W₀_from_r²SCAN_in_eV": 0.91, "least_direct_gap_by_G₀W₀_from_r²SCAN_in_eV": 1.61, "excess_of_the_least_direct_gap_over_the_band_gap_by_G₀W₀_from_r²SCAN_in_eV": 0.7}, "notes_on_the_results": {"notes": ["G₀W₀ from r²SCAN, by the DFT code, on the structure that r²SCAN relaxed in the DFT code, with the screening's full dependence on frequency and without spin–orbit coupling or phonons. G₀W₀'s gap includes the effect of the self-energy's off-diagonal terms.", "Band gap by G₀W₀: 0.91 eV, indirect, from Γ to X. The least direct gap is 1.61 eV, at X.", "In r²SCAN, G₀W₀'s two edge states lie 0.20 eV apart. With bare exact exchange in place of r²SCAN's exchange and correlation they would lie 7.8 eV apart, so screening and the bands' mixing together take back 6.9 eV. The quasiparticles' weights Z are 0.74 at the top and 0.79 at the bottom.", "Convergence: 512 k-points, with the screening and the empty bands cut off at 100 eV, give an unconverged 0.53 eV between the two states that form the edges once the basis is corrected, but before the bands mix. Extrapolating the mesh, from 216 and 512 points, changes that by +0.06 eV. The DFT code's own correction for the incomplete basis, taken from two further runs on that finer mesh, one without it and one with it and with the program's own choice of bands and screening cutoff, changes it by +0.47 eV. The self-energy's off-diagonal terms, which let the bands mix, are from one more run on that mesh, and change the gap by −0.15 eV. The numerical error is about ±0.26 eV, mostly from the basis. That error's share from the basis isn't measured for this crystal, but is taken as 40% of the correction, and at least 0.25 eV. That of the mixing isn't estimated, and is left out.", "So narrow a gap in r²SCAN screens too strongly, and one step of GW from it is unreliable. Where r²SCAN mixes Lu's filled 4f levels into the valence top, the off-diagonal terms can undo part of that and raise the top, though no second code has checked by how much. The weights Z, the gaps between the same states and any remark on the bands' order are for the states before they mix. The compact f levels of Lu converge very slowly with the basis in GW, so where they form a band edge, the gap rests on the DFT code's correction for that basis, and may be off by a few tenths of an eV. But its accuracy isn't established for Lu, where the error may be larger. Spin–orbit coupling narrows r²SCAN's gap by 0.04 eV.", "The self-energy's off-diagonal terms, which G₀W₀ usually leaves out, are included here. They change its band gap by −0.15 eV, and that figure may be off by an amount that isn't measured for this crystal."], "on_the_method": {"caveats": ["So narrow a gap in r²SCAN screens too strongly, and one step of GW from it is unreliable. Where r²SCAN mixes Lu's filled 4f levels into the valence top, the off-diagonal terms can undo part of that and raise the top, though no second code has checked by how much. The weights Z, the gaps between the same states and any remark on the bands' order are for the states before they mix. The compact f levels of Lu converge very slowly with the basis in GW, so where they form a band edge, the gap rests on the DFT code's correction for that basis, and may be off by a few tenths of an eV. But its accuracy isn't established for Lu, where the error may be larger.", "The self-energy's off-diagonal terms, which G₀W₀ usually leaves out, are included here. They change its band gap by −0.15 eV, and that figure may be off by an amount that isn't measured for this crystal.", "The numerical error is about ±0.26 eV, mostly from the basis. That error's share from the basis isn't measured for this crystal, but is taken as 40% of the correction, and at least 0.25 eV. That of the mixing isn't estimated, and is left out."], "uncertainty_of_the_calculation": {"band gap": "0.26 eV"}}}, "run_times": {"this_calculation": ["G₀W₀@r²SCAN quasiparticle energies with their ground state, 2 runs (2 atoms, 75 bands, 100 eV screening cutoff): 9 s (6×6×6 k-mesh) and 13 s (8×8×8 k-mesh) on 4 vCPUs (Intel Xeon).", "G₀W₀@r²SCAN quasiparticle energies without the basis correction, with their ground state (2 atoms, 8×8×8 k-mesh, 75 bands, 100 eV screening cutoff): 20 s on 4 vCPUs (Intel Xeon).", "G₀W₀@r²SCAN quasiparticle energies with the basis correction, with their ground state (2 atoms, 8×8×8 k-mesh, 65 bands, 100 eV screening cutoff): 25 s on 4 vCPUs (Intel Xeon).", "G₀W₀@r²SCAN quasiparticle energies with the basis correction and off-diagonal terms, with their ground state (2 atoms, 8×8×8 k-mesh, 65 bands, 100 eV screening cutoff): 48 s on 4 vCPUs (Intel Xeon).", "r²SCAN single point with band energies (2 atoms, 9×9×9 k-mesh, bands at 13 k-points): 5 s on 4 vCPUs (Intel Xeon).", "r²SCAN+SOC single point with band energies (2 atoms, 8×8×8 k-mesh, with a search for the band edges over many further k-points): 6 s on 4 vCPUs (Intel Xeon).", "Together these used 8.4 vCPU-minutes."]}}